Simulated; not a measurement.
{"formula": "MnTeO4", "space_group": "Cmmm", "property": "magnetocrystalline anisotropy and orbital moments", "method": {"name": "r²SCAN with spin–orbit coupling, by second variation with a local stand-in for r²SCAN's exchange–correlation kernel in the spins' response", "program": "dft", "known_error": "On 20 ferromagnetic metals in our tests, given their measured structures and orders, it had the measured easy direction for 15 and the anisotropy constant within a factor of two for 10, but another order can reverse its sign."}, "notes": ["The finest k-mesh has 2,048 points, with 88 empty bands and a smearing of 0.1 eV.", "The remaining notes are on the crystal's structure and ground state.", "r²SCAN+U can choose the wrong magnetic order, or give one to a crystal that really has none."], "caution": "The crystal's structure or ground state is in some doubt; see the notes after the results.", "structure": {"cell": {"a": 6.514, "b": 7.036, "c": 3.126}, "sites": [["Mn", "2a", 0, 0, 0], ["Te", "2c", 0.5, 0, 0.5], ["O", "4h", 0.2102, 0, 0.5], ["O", "4i", 0, 0.3183, 0]], "relaxed_in": "r²SCAN+U (U = 1.7 eV on Mn)", "starting_structure": "a calculated one from the Alexandria database"}, "values": {"anisotropy_constant_MJ_per_m3": null}, "ground_state": {"method": "r²SCAN+U", "program": "dft", "energy_above_hull_meV_per_atom": 62, "magnetic_order": "antiferromagnetic"}, "notes_on_the_results": {"notes": ["None of the figures below is given as a value, since it is an oxide or a halide that comes out as a metal, which is often false and then spoils the anisotropy.", "Spin–orbit coupling is added to the collinear state by second variation. In r²SCAN the spin moments within atomic spheres are Mn ±3.97 μB. This calculation leaves out the U, so its moments and gap differ from the ground state's.", "The easiest direction comes out as a. Spins along c cost 0.0120 meV per magnetic atom more, and along b, the hardest, 0.2811. The barrier between the first two is K = 0.027 MJ/m³, to within about 0.011 from the k-points and their smearing.", "Orbital moments within atomic spheres, in second variation, with the spins along a and then along c, and positive where parallel to the atom's spin: Mn −0.004 and −0.003 μB.", "In the calculated order, spins are parallel out to 3.13 Å, and opposed in all of the Mn–Mn pairs at 4.79 Å and in all at 5.72 Å. The real crystal's pattern can be another.", "The remaining notes are on the crystal's structure and ground state.", "Another structure of this formula, one built by analogy with a form of CoTeO₄, in space group P2_1/c, lies 35 meV per atom below the crystal.", "The crystal comes out as a metal with its U, which suits insulators: a U favours moments, and an order of charges or orbitals that would open a gap can be missed."]}, "run_times": {"this_property": ["r²SCAN single point with force-theorem magnetic anisotropy, 2 runs (12 atoms, 256 k-points, spin-polarised): 20 s and 64 s (2,048-point k-mesh for the non-self-consistent bands) on 16 vCPUs (AMD EPYC).", "pymatgen, Ewald sums of magnetic dipoles: 1 s on 4 vCPUs (Intel Xeon).", "Together these used 22 vCPU-minutes."]}}